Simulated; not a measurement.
{"formula": "SrMoF7", "space_group": "P2_1", "property": "band gap", "method": {"name": "HSE06, without phonons or spin–orbit coupling", "program": "dft", "known_error": "In our one test on a magnet of a 4d or 5d metal HSE06's gap was about 2 eV wider than the measured one, and in 44 magnetic insulators of 3d metals it missed by 0.7 eV on average."}, "notes": ["HSE06's band edges were sought on its k-mesh, at points where the ground state's bands lie at or near their edges, and where its own levels pointed to a narrower gap. So a place that symmetry doesn't fix is usually taken from those bands, and is only rough.", "An atomic sphere holds only a third to three quarters of a 4d or 5d ion's spin.", "Coordinates of k are in the reciprocal axes of the conventional cell.", "The remaining notes are on the crystal's structure and ground state.", "The gap in r²SCAN+U may be too narrow, but a U on Mo or W can also open a gap in a crystal that is really a metal.", "r²SCAN+U can choose the wrong magnetic order, or give one to a crystal that really has none.", "A U can give moments to a compound with one d electron that really has none, as it does the metal SrVO₃, and VO₂, whose ions really pair.", "With a U, an order of the d orbitals can distort a crystal far more than it really does."], "caution": "The crystal's structure or ground state is in some doubt; see the notes after the results.", "values": {"band_gap_eV": 2.21, "gap_type": "direct", "valence_top_at": "near k = (0.02, 0, 0.26)", "conduction_bottom_at": "near k = (0.02, 0, 0.26)", "least_direct_gap_eV": 2.21, "sizes_of_the_largest_moments_within_atomic_spheres_μB": {"Mo": 0.55}}, "structure": {"cell": {"a": 4.887, "b": 7.178, "c": 6.654, "beta": 95}, "sites": [["Sr", "2a", 0.0334, 0, 0.3129], ["Mo", "2a", 0.4624, 0.9955, 0.7795], ["F", "2a", 0.1708, 0.9812, 0.9515], ["F", "2a", 0.1949, 0.8224, 0.6368], ["F", "2a", 0.2004, 0.1807, 0.6486], ["F", "2a", 0.302, 0.2836, 0.198], ["F", "2a", 0.309, 0.7107, 0.2279], ["F", "2a", 0.364, 0.5101, 0.9441], ["F", "2a", 0.4324, 0.4987, 0.4982]], "relaxed_in": "r²SCAN+U (U = 2.7 eV on Mo)", "starting_structure": "a guess, made by putting other elements into another crystal's structure, and relaxing or resizing it with learned potentials"}, "ground_state": {"method": "r²SCAN+U", "program": "dft", "energy_above_hull_meV_per_atom": 0, "band_gap_eV": 1.68, "magnetic_order": "ferromagnetic", "kind_of_order_is_decided_in_this_method": false}, "notes_on_the_results": {"notes": ["Both edges belong to the majority spin.", "The valence bands are as high at a point near k = (0.13, 0, 0.31), to within 0.01 eV.", "The conduction bands are as low at Γ, to within 0.01 eV.", "The remaining notes are on the crystal's structure and ground state.", "The crystal's relaxation began in space group P2_1/m with 18 atoms in the primitive cell, and didn't keep that symmetry.", "The magnetic order is undecided, since the lowest states are too close to rank with confidence."]}, "run_times": {"this_property": ["HSE06 single point with band energies (18 atoms, 45 k-points, bands at 9 k-points, spin-polarised): 96 s on 16 vCPUs (AMD EPYC)."]}}